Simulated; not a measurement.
{"formula": "Nb2RuB2", "space_group": "Immm", "property": "electric field gradients and quadrupole couplings", "method": {"name": "r²SCAN", "program": "dft", "known_error": "In our tests on 74 crystals, none a known magnet or with a U, 83 quadrupole couplings lay typically 10% from the measured ones, but small ones can be far off, and in four salts with nearly degenerate d orbitals Fe's Mössbauer splittings were mostly 1.6 to 3 times too large."}, "notes": ["The gradients are for atoms at rest. Vzz is the tensor's principal value of largest size. A coupling is the size of eQVzz/h, for the isotope's tabulated quadrupole moment Q (Stone, IAEA, INDC(NDS)-0833, 2021).", "The gradients are those of the magnetic state, whose order, uneven filling of the orbitals or slight distortion can give a site a gradient or an asymmetry that the structure's symmetry forbids. Where it makes a site's atoms differ, the largest is given. An NQR line leaves out the hyperfine field of that order, which would split it."], "caution": "Some of these results are doubtful; see the notes after them.", "structure": {"cell": {"a": 3.22, "b": 4.883, "c": 7.588}, "sites": [["Nb", "4i", 0, 0, 0.2938], ["Ru", "2b", 0, 0.5, 0.5], ["B", "4g", 0, 0.3168, 0]], "relaxed_in": "r²SCAN", "starting_structure": "a calculated one from the Alexandria database"}, "values": {"sites": {"Nb": {"Vzz_1e21_V_per_m2": -4.21, "asymmetry": 0.5, "isotope": "93Nb", "quadrupole_coupling_size_MHz": 32.6, "highest_NQR_line_MHz": 5.32}, "Ru": {"Vzz_1e21_V_per_m2": 11.1, "asymmetry": 0.09, "isotope": "101Ru", "quadrupole_coupling_size_MHz": 123, "highest_NQR_line_MHz": 37.0}, "B": {"Vzz_1e21_V_per_m2": -0.22, "asymmetry": 0.29, "Vzz_axis": "along a", "isotope": "11B", "quadrupole_coupling_size_MHz": 0.212, "highest_NQR_line_MHz": 0.108}}}, "ground_state": {"method": "r²SCAN", "program": "dft", "energy_above_hull_meV_per_atom": 76, "magnetic_order": "ferromagnetic", "kind_of_order_is_decided_in_this_method": false}, "notes_on_the_results": {"notes": ["By Löwdin's projections, B's p orbital along the axis of Vzz holds 0.90 electrons, and the two across it 0.88 each on average. These counts move charge from anions to cations, so they compare only between sites with like neighbours, and to about 0.03 electron. In our tests an imbalance of under 0.2 electron followed the gradient poorly.", "At Nb and Ru, a coarser mesh of k-points may change the gradient by up to a quarter, or by 0.04 × 10²¹ V/m² where it is small.", "The remaining notes are on the crystal's structure and ground state.", "The magnetic order is undecided, since the lowest states are too close to rank with confidence. DFT often gives a metal weak moments that the real one lacks, so this one's may not be real."]}, "run_times": {"this_property": ["r²SCAN single point with electric field gradients, 2 runs (5 atoms, spin-polarised): 33 s (3,200 k-points) and 56 s (6,912 k-points) on 16 vCPUs (Intel Xeon).", "r²SCAN single point (5 atoms, 1,536 k-points, spin-polarised): 64 s on 4 vCPUs (Intel Xeon).", "Together these used 28 vCPU-minutes."]}}